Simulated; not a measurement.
{"formula": "PuPdPH", "space_group": "P-6m2", "property": "magnetic ground state among collinear orders", "method": {"name": "r²SCAN", "program": "dft", "known_error": "On compounds of Ce, Yb and the actinides in our tests, it told rightly whether a magnet has a net moment or is an antiferromagnet in 29 of 41, and gave moments to 30 of 43 that have no magnetic order."}, "notes": ["The moments are spins alone, and a site's is that within a sphere whose radius is about 0.4 of its atom's shortest bond.", "The values with spin–orbit coupling rest on a further run, with no atom moved and the spins started along c. All the others leave it out. A small change in an actinide's spin doesn't show that the coupling matters little.", "A partly filled 5f shell has several states in r²SCAN, and a calculation can end in one that is up to 0.1 eV per atom above the lowest, with another gap and another ranking of the magnetic orders. In our tests, r²SCAN's volumes for metals with moments on plutonium ran from 6% too small to 10% too large.", "The moments on plutonium are the spins alone, without the orbital moment, which opposes the spin and is usually as large or larger. The real moments on plutonium, and their order, may be quite different, and in many such metals they vanish. With five 5f electrons plutonium's real moment is about 1 μB at most, and with six it is zero, so a larger spin here doesn't mean a larger real moment.", "DFT can miss strong correlation in the 5f bands of plutonium, so the real states at the Fermi level may be quite different.", "r²SCAN can give a metal moments that are too large, or that the real one lacks, and can choose the wrong order."], "caution": "Some of these results are doubtful; see the notes after them.", "structure": {"cell": {"a": 4.208, "c": 3.923}, "sites": [["Pu", "1a", 0, 0, 0], ["Pd", "1d", "1/3", "2/3", 0.5], ["P", "1f", "2/3", "1/3", 0.5], ["H", "1c", "1/3", "2/3", 0]], "relaxed_in": "r²SCAN", "starting_structure": "a calculated one from the Alexandria database"}, "values": {"magnetic_order": "ferrimagnetic", "kind_of_order_is_decided_in_this_method": true, "net_moment_μB_per_formula_unit": 0.12, "magnetisation_T": 0.024, "site_moments_μB": {"Pu": [4.5, -4.36], "Pd": [0.03, -0.03], "P": [0.05, -0.05]}, "spin_polarisation_at_fermi_level_percent": -16, "with_spin_orbit": {"sizes_of_spin_moments_μB": {"Pu": 4.21}, "net_spin_moment_μB_per_formula_unit": 0.03}, "without_it_on_the_same_k_points": {"sizes_of_spin_moments_μB": {"Pu": 4.43}, "net_spin_moment_μB_per_formula_unit": 0.09}, "list_of_orders_from_another_structure_or_filling": [{"order": "the ground state's order (spins opposed in none of the Pu–Pu pairs at 3.96 Å, 2/3 at 4.20 Å and 1/3 at 7.28 Å)", "energy_meV_per_magnetic_atom": -40}, {"order": "spins opposed in none of the Pu–Pu pairs at 3.96 Å, 2/3 at 4.20 Å and 2/3 at 7.28 Å", "energy_meV_per_magnetic_atom": -11.9}, {"order": "spins opposed in all of the Pu–Pu pairs at 3.96 Å, 2/3 at 4.20 Å and 2/3 at 7.28 Å", "energy_meV_per_magnetic_atom": -4.9}, {"order": "parallel spins", "energy_meV_per_magnetic_atom": 0}]}, "ground_state": {"method": "r²SCAN", "program": "dft", "energy_above_hull_meV_per_atom": 0}, "notes_on_the_results": {"notes": ["By their coarse meshes of k-points, the list's energies can be several meV off.", "The polarisation is averaged over about 0.1 eV, and is negative since it favours the minority spin.", "Spins are parallel out to 3.92 Å, and opposed in 2/3 of the Pu–Pu pairs at 4.21 Å and in 2/3 at 5.75 Å.", "This is the lowest state found from five collinear starts. The list's distances and energies, per Pu, are from rougher runs with fewer k-points, on the structure to which parallel spins first relaxed. With the two compared states relaxed and with the full k-points, this state lies 15.3 meV per Pu below parallel spins. The list leaves out further states, from +71 up.", "Parallel spins gain 38 meV per Pu by a distortion that changes the crystal's symmetry, to which an opposed order led, and the comparison allows for that. Much of that gain may come from another filling of the f orbitals, and not from the atoms' moves.", "In its magnetic order, a distortion shifts atoms by up to 0.05 Å, which is averaged out in the structure that is given. Before that averaging, half of Pu has 3 H (1 at 2.39, 1 at 2.41 and 1 at 2.46 Å) and half has 3 H (2 at 2.43 and 1 at 2.45 Å).", "The list is from before parallel spins gained 38 meV per Pu, so its differences hold much of that gain, and aren't couplings of the spins."]}}